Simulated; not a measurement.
{"formula": "BaMg2IrAl", "space_group": "P4/mmm", "property": "Bader charges", "method": {"name": "r²SCAN, with Bader's analysis of the density", "program": "our DFT code", "known_error": "In our tests on over 100 crystals, our DFT code's and VASP's mean charges of an element differed by 0.01 e in the median, and by about 0.3 e at most, in perchlorates, where our DFT code's match a calculation with all the electrons."}, "notes": ["A Bader charge is not an oxidation state: in a salt it's usually smaller, and in an alloy it also counts how the atoms share the space.", "Our own script averages the atoms' charges, and gives any maximum of the density on a bond between two like atoms of a non-metal or metalloid to those atoms.", "Electrons between the atoms, as in an electride, count as an atom's unless the density has a maximum there.", "The values leave out spin–orbit coupling."], "caution": "The crystal's structure or ground state is in some doubt; see the notes after the results.", "values": {"mean_charges_e": {"Ba": 1.05, "Mg": 1.34, "Ir": -4.96, "Al": 1.24}, "mean_basin_volumes_Å3": {"Ba": 30.8, "Mg": 9.8, "Ir": 60.3, "Al": 15.6}}, "structure": {"cell": {"a": 5.111, "c": 4.835}, "sites": [["Ba", "1a", 0, 0, 0], ["Mg", "2e", 0, 0.5, 0.5], ["Ir", "1d", 0.5, 0.5, 0.5], ["Al", "1c", 0.5, 0.5, 0]], "relaxed_in": "r²SCAN", "starting_structure": "a calculated one from the Alexandria database"}, "ground_state": {"method": "r²SCAN", "program": "our DFT code", "energy_above_hull_meV_per_atom": 28, "magnetic_order": "ferromagnetic", "kind_of_order_is_decided_in_this_method": false}, "notes_on_the_results": {"notes": ["The remaining notes are on the crystal's structure and ground state.", "The magnetic order is undecided, since a rougher run with opposed spins, which are slight within the atomic spheres, ended near or below parallel spins and wasn't followed up. DFT often gives a metal weak moments that the real one lacks, so this one's may not be real."]}, "run_times": {"this_property": ["Our DFT code, r²SCAN single point with Bader charges (5 atoms, 686 k-points, spin-polarised): 43 s on 4 vCPUs (AMD EPYC)."]}}